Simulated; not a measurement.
{"series": "Core levels after adsorption of Hhfac on the bare nonpolar faces of hexagonal semiconductors", "what_changes": "the compound", "about": "These values are gathered from the members' own records, and the series may have further members that aren't given here. A pair of members is compared in the methods that have both. The methods disagree on it if two put it in opposite orders, each by more than any stated margin, and it's otherwise too close to tell if one is within that margin. Signs are counted likewise. A percentage is null where the mean size is within the margin. Agreement between methods doesn't show that they're right.", "quantities": [{"quantity": "F 1s binding energy from the clean face's vacuum level, in eV", "methods_and_checks": ["Plane-wave PAW DFT in VASP 6.6.1, as the difference of total energies with and without a core hole, corrected on a surface for the hole's periodic images. Each functional takes the same structure, which r²SCAN+rVV10 in our DFT code relaxed, mostly from a learned potential's proposal. Each element's binding energies are tied to one measured line, so the functionals' agreement on their size shows little, and it's their changes between members that test them. The runs have a frozen core, and on our test molecules r²SCAN's 2p shifts of Al, Si, P and S were on average 6 to 7% larger than all-electron PySCF's, by up to 0.6 eV, and some metals' were off by as large a share or more. A small shift whose initial- and final-state parts nearly cancel can be off by a larger one. A member with unlike atoms of an element gives the sort that its note names. Unless the quantity names an element, that atom can be of another element from one member to the next, as the one that binds comes first. Outside metals each face has its own zero, its vacuum level, so a change of binding energy between faces includes that of their potentials, and spectra wouldn't show it as it stands. Members can differ in their site and coverage, and their own records have the known errors."], "members": [{"member": "bare AlN(10-10)", "note": "1s of F in Hhfac, bonded to C, and to Al of the surface; the mean of 1 at 692.82 and 1 at 693.97 in r²SCAN; its sort is unchecked against measurements", "r²SCAN": 693.4, "HSE06": 693.35, "PBEsol": 693.29}, {"member": "bare GaN(10-10)", "note": "1s of F in Hhfac, bonded to C; its sort is unchecked against measurements", "r²SCAN": 692.76, "HSE06": 692.8, "PBEsol": 692.72}], "agreement": {"margin": 0.1, "all methods": {"on_each_member's_sign": {"agree": 2, "disagree": 0}, "on_each_pair's_order": {"agree": 1, "disagree": 0}}, "HSE06 against r²SCAN": {"on_each_member's_sign": {"agree": 2, "disagree": 0}, "on_each_pair's_order": {"agree": 1, "disagree": 0}, "mean_difference": -0.005, "mean_absolute_difference_as_percent_of_the_mean_size": 0.0, "mean_absolute_difference_in_changes_between_members_as_percent_of_their_mean_size": 14.1}, "PBEsol against r²SCAN": {"on_each_member's_sign": {"agree": 2, "disagree": 0}, "on_each_pair's_order": {"agree": 1, "disagree": 0}, "mean_difference": -0.075, "mean_absolute_difference_as_percent_of_the_mean_size": 0.0, "mean_absolute_difference_in_changes_between_members_as_percent_of_their_mean_size": 10.9}}}, {"quantity": "shift from free Hhfac's F bonded to C, in eV", "methods_and_checks": ["Plane-wave PAW DFT in VASP 6.6.1, as the difference of total energies with and without a core hole, corrected on a surface for the hole's periodic images. Each functional takes the same structure, which r²SCAN+rVV10 in our DFT code relaxed, mostly from a learned potential's proposal. Each element's binding energies are tied to one measured line, so the functionals' agreement on their size shows little, and it's their changes between members that test them. The runs have a frozen core, and on our test molecules r²SCAN's 2p shifts of Al, Si, P and S were on average 6 to 7% larger than all-electron PySCF's, by up to 0.6 eV, and some metals' were off by as large a share or more. A small shift whose initial- and final-state parts nearly cancel can be off by a larger one. A member with unlike atoms of an element gives the sort that its note names. Unless the quantity names an element, that atom can be of another element from one member to the next, as the one that binds comes first. Outside metals each face has its own zero, its vacuum level, so a change of binding energy between faces includes that of their potentials, and spectra wouldn't show it as it stands. Members can differ in their site and coverage, and their own records have the known errors."], "members": [{"member": "bare AlN(10-10)", "note": "1s of F in Hhfac, bonded to C, and to Al of the surface; the mean of 1 at -1.58 and 1 at -0.59 in r²SCAN; counted from free Hhfac's F bonded to C (the one at 694.41 eV in r²SCAN, 1.32 Å from its heavy neighbour) and free Hhfac's F bonded to C (the mean of 3 such atoms, at 694.56 eV in r²SCAN, which lie from 694.52 to 694.63); its sort is unchecked against measurements", "r²SCAN": -1.09, "HSE06": -1.18, "PBEsol": -1.15}, {"member": "bare GaN(10-10)", "note": "1s of F in Hhfac, bonded to C; counted from free Hhfac's F bonded to C (the mean of 6 such atoms, at 694.49 eV in r²SCAN, which lie from 694.41 to 694.63); its sort is unchecked against measurements", "r²SCAN": -1.73, "HSE06": -1.73, "PBEsol": -1.73}], "agreement": {"margin": 0.1, "all methods": {"on_each_member's_sign": {"agree": 2, "disagree": 0}, "on_each_pair's_order": {"agree": 1, "disagree": 0}}, "HSE06 against r²SCAN": {"on_each_member's_sign": {"agree": 2, "disagree": 0}, "on_each_pair's_order": {"agree": 1, "disagree": 0}, "mean_difference": -0.045, "mean_absolute_difference_as_percent_of_the_mean_size": 3.2, "mean_absolute_difference_in_changes_between_members_as_percent_of_their_mean_size": 14.1}, "PBEsol against r²SCAN": {"on_each_member's_sign": {"agree": 2, "disagree": 0}, "on_each_pair's_order": {"agree": 1, "disagree": 0}, "mean_difference": -0.03, "mean_absolute_difference_as_percent_of_the_mean_size": 2.1, "mean_absolute_difference_in_changes_between_members_as_percent_of_their_mean_size": 9.4}}}, {"quantity": "O 1s binding energy from the clean face's vacuum level, in eV", "methods_and_checks": ["Plane-wave PAW DFT in VASP 6.6.1, as the difference of total energies with and without a core hole, corrected on a surface for the hole's periodic images. Each functional takes the same structure, which r²SCAN+rVV10 in our DFT code relaxed, mostly from a learned potential's proposal. Each element's binding energies are tied to one measured line, so the functionals' agreement on their size shows little, and it's their changes between members that test them. The runs have a frozen core, and on our test molecules r²SCAN's 2p shifts of Al, Si, P and S were on average 6 to 7% larger than all-electron PySCF's, by up to 0.6 eV, and some metals' were off by as large a share or more. A small shift whose initial- and final-state parts nearly cancel can be off by a larger one. A member with unlike atoms of an element gives the sort that its note names. Unless the quantity names an element, that atom can be of another element from one member to the next, as the one that binds comes first. Outside metals each face has its own zero, its vacuum level, so a change of binding energy between faces includes that of their potentials, and spectra wouldn't show it as it stands. Members can differ in their site and coverage, and their own records have the known errors."], "members": [{"member": "bare AlN(10-10)", "note": "1s of O in Hhfac, bonded to C, and to Al of the surface; its sort is unchecked against measurements", "r²SCAN": 536.82, "HSE06": 536.71, "PBEsol": 536.88}, {"member": "bare GaN(10-10)", "note": "1s of O in Hhfac, bonded to C, and to Ga of the surface; its sort is unchecked against measurements", "r²SCAN": 537.17, "HSE06": 537.12, "PBEsol": 537.18}], "agreement": {"margin": 0.1, "all methods": {"on_each_member's_sign": {"agree": 2, "disagree": 0}, "on_each_pair's_order": {"agree": 1, "disagree": 0}}, "HSE06 against r²SCAN": {"on_each_member's_sign": {"agree": 2, "disagree": 0}, "on_each_pair's_order": {"agree": 1, "disagree": 0}, "mean_difference": -0.08, "mean_absolute_difference_as_percent_of_the_mean_size": 0.0, "mean_absolute_difference_in_changes_between_members_as_percent_of_their_mean_size": 17.1}, "PBEsol against r²SCAN": {"on_each_member's_sign": {"agree": 2, "disagree": 0}, "on_each_pair's_order": {"agree": 1, "disagree": 0}, "mean_difference": 0.035, "mean_absolute_difference_as_percent_of_the_mean_size": 0.0, "mean_absolute_difference_in_changes_between_members_as_percent_of_their_mean_size": 14.3}}}, {"quantity": "shift from free Hhfac's O bonded to C, in eV", "methods_and_checks": ["Plane-wave PAW DFT in VASP 6.6.1, as the difference of total energies with and without a core hole, corrected on a surface for the hole's periodic images. Each functional takes the same structure, which r²SCAN+rVV10 in our DFT code relaxed, mostly from a learned potential's proposal. Each element's binding energies are tied to one measured line, so the functionals' agreement on their size shows little, and it's their changes between members that test them. The runs have a frozen core, and on our test molecules r²SCAN's 2p shifts of Al, Si, P and S were on average 6 to 7% larger than all-electron PySCF's, by up to 0.6 eV, and some metals' were off by as large a share or more. A small shift whose initial- and final-state parts nearly cancel can be off by a larger one. A member with unlike atoms of an element gives the sort that its note names. Unless the quantity names an element, that atom can be of another element from one member to the next, as the one that binds comes first. Outside metals each face has its own zero, its vacuum level, so a change of binding energy between faces includes that of their potentials, and spectra wouldn't show it as it stands. Members can differ in their site and coverage, and their own records have the known errors."], "members": [{"member": "bare AlN(10-10)", "note": "1s of O in Hhfac, bonded to C, and to Al of the surface; counted from free Hhfac's O bonded to C; its sort is unchecked against measurements", "r²SCAN": -2.09, "HSE06": -2.21, "PBEsol": -2.06}, {"member": "bare GaN(10-10)", "note": "1s of O in Hhfac, bonded to C, and to Ga of the surface; counted from free Hhfac's O bonded to C; its sort is unchecked against measurements", "r²SCAN": -1.74, "HSE06": -1.79, "PBEsol": -1.76}], "agreement": {"margin": 0.1, "all methods": {"on_each_member's_sign": {"agree": 2, "disagree": 0}, "on_each_pair's_order": {"agree": 1, "disagree": 0}}, "HSE06 against r²SCAN": {"on_each_member's_sign": {"agree": 2, "disagree": 0}, "on_each_pair's_order": {"agree": 1, "disagree": 0}, "mean_difference": -0.085, "mean_absolute_difference_as_percent_of_the_mean_size": 4.4, "mean_absolute_difference_in_changes_between_members_as_percent_of_their_mean_size": 20.0}, "PBEsol against r²SCAN": {"on_each_member's_sign": {"agree": 2, "disagree": 0}, "on_each_pair's_order": {"agree": 1, "disagree": 0}, "mean_difference": 0.005, "mean_absolute_difference_as_percent_of_the_mean_size": 1.3, "mean_absolute_difference_in_changes_between_members_as_percent_of_their_mean_size": 14.3}}}, {"quantity": "C 1s binding energy from the clean face's vacuum level, in eV", "methods_and_checks": ["Plane-wave PAW DFT in VASP 6.6.1, as the difference of total energies with and without a core hole, corrected on a surface for the hole's periodic images. Each functional takes the same structure, which r²SCAN+rVV10 in our DFT code relaxed, mostly from a learned potential's proposal. Each element's binding energies are tied to one measured line, so the functionals' agreement on their size shows little, and it's their changes between members that test them. The runs have a frozen core, and on our test molecules r²SCAN's 2p shifts of Al, Si, P and S were on average 6 to 7% larger than all-electron PySCF's, by up to 0.6 eV, and some metals' were off by as large a share or more. A small shift whose initial- and final-state parts nearly cancel can be off by a larger one. A member with unlike atoms of an element gives the sort that its note names. Unless the quantity names an element, that atom can be of another element from one member to the next, as the one that binds comes first. Outside metals each face has its own zero, its vacuum level, so a change of binding energy between faces includes that of their potentials, and spectra wouldn't show it as it stands. Members can differ in their site and coverage, and their own records have the known errors."], "members": [{"member": "bare AlN(10-10)", "note": "1s of C in Hhfac, bonded to O and 2 C, and to N of the surface; its sort is unchecked against measurements", "r²SCAN": 293.32, "HSE06": 293.44, "PBEsol": 293.28}, {"member": "bare GaN(10-10)", "note": "1s of C in Hhfac, bonded to O and 2 C, and to N of the surface; its sort is unchecked against measurements", "r²SCAN": 292.84, "HSE06": 292.96, "PBEsol": 292.83}], "agreement": {"margin": 0.1, "all methods": {"on_each_member's_sign": {"agree": 2, "disagree": 0}, "on_each_pair's_order": {"agree": 1, "disagree": 0}}, "HSE06 against r²SCAN": {"on_each_member's_sign": {"agree": 2, "disagree": 0}, "on_each_pair's_order": {"agree": 1, "disagree": 0}, "mean_difference": 0.12, "mean_absolute_difference_as_percent_of_the_mean_size": 0.0, "mean_absolute_difference_in_changes_between_members_as_percent_of_their_mean_size": 0.0}, "PBEsol against r²SCAN": {"on_each_member's_sign": {"agree": 2, "disagree": 0}, "on_each_pair's_order": {"agree": 1, "disagree": 0}, "mean_difference": -0.025, "mean_absolute_difference_as_percent_of_the_mean_size": 0.0, "mean_absolute_difference_in_changes_between_members_as_percent_of_their_mean_size": 6.3}}}, {"quantity": "shift from free Hhfac's C bonded to O and 2 C, in eV", "methods_and_checks": ["Plane-wave PAW DFT in VASP 6.6.1, as the difference of total energies with and without a core hole, corrected on a surface for the hole's periodic images. Each functional takes the same structure, which r²SCAN+rVV10 in our DFT code relaxed, mostly from a learned potential's proposal. Each element's binding energies are tied to one measured line, so the functionals' agreement on their size shows little, and it's their changes between members that test them. The runs have a frozen core, and on our test molecules r²SCAN's 2p shifts of Al, Si, P and S were on average 6 to 7% larger than all-electron PySCF's, by up to 0.6 eV, and some metals' were off by as large a share or more. A small shift whose initial- and final-state parts nearly cancel can be off by a larger one. A member with unlike atoms of an element gives the sort that its note names. Unless the quantity names an element, that atom can be of another element from one member to the next, as the one that binds comes first. Outside metals each face has its own zero, its vacuum level, so a change of binding energy between faces includes that of their potentials, and spectra wouldn't show it as it stands. Members can differ in their site and coverage, and their own records have the known errors."], "members": [{"member": "bare AlN(10-10)", "note": "1s of C in Hhfac, bonded to O and 2 C, and to N of the surface; counted from free Hhfac's C bonded to O and 2 C (the one at 294.33 eV in r²SCAN, 1.31, 1.36 and 1.52 Å from its heavy neighbours); its sort is unchecked against measurements", "r²SCAN": -1.01, "HSE06": -1.05, "PBEsol": -0.98}, {"member": "bare GaN(10-10)", "note": "1s of C in Hhfac, bonded to O and 2 C, and to N of the surface; counted from free Hhfac's C bonded to O and 2 C (the one at 294.33 eV in r²SCAN, 1.31, 1.36 and 1.52 Å from its heavy neighbours); its sort is unchecked against measurements", "r²SCAN": -1.49, "HSE06": -1.52, "PBEsol": -1.44}], "agreement": {"margin": 0.1, "all methods": {"on_each_member's_sign": {"agree": 2, "disagree": 0}, "on_each_pair's_order": {"agree": 1, "disagree": 0}}, "HSE06 against r²SCAN": {"on_each_member's_sign": {"agree": 2, "disagree": 0}, "on_each_pair's_order": {"agree": 1, "disagree": 0}, "mean_difference": -0.035, "mean_absolute_difference_as_percent_of_the_mean_size": 2.8, "mean_absolute_difference_in_changes_between_members_as_percent_of_their_mean_size": 2.1}, "PBEsol against r²SCAN": {"on_each_member's_sign": {"agree": 2, "disagree": 0}, "on_each_pair's_order": {"agree": 1, "disagree": 0}, "mean_difference": 0.04, "mean_absolute_difference_as_percent_of_the_mean_size": 3.2, "mean_absolute_difference_in_changes_between_members_as_percent_of_their_mean_size": 4.2}}}, {"quantity": "shift from free Hhfac's O bonded to H and C, in eV", "methods_and_checks": ["Plane-wave PAW DFT in VASP 6.6.1, as the difference of total energies with and without a core hole, corrected on a surface for the hole's periodic images. Each functional takes the same structure, which r²SCAN+rVV10 in our DFT code relaxed, mostly from a learned potential's proposal. Each element's binding energies are tied to one measured line, so the functionals' agreement on their size shows little, and it's their changes between members that test them. The runs have a frozen core, and on our test molecules r²SCAN's 2p shifts of Al, Si, P and S were on average 6 to 7% larger than all-electron PySCF's, by up to 0.6 eV, and some metals' were off by as large a share or more. A small shift whose initial- and final-state parts nearly cancel can be off by a larger one. A member with unlike atoms of an element gives the sort that its note names. Unless the quantity names an element, that atom can be of another element from one member to the next, as the one that binds comes first. Outside metals each face has its own zero, its vacuum level, so a change of binding energy between faces includes that of their potentials, and spectra wouldn't show it as it stands. Members can differ in their site and coverage, and their own records have the known errors."], "members": [{"member": "bare AlN(10-10)", "note": "1s of O in Hhfac, bonded to H and C; counted from free Hhfac's O bonded to H and C; its sort is unchecked against measurements", "r²SCAN": -3.26, "HSE06": -3.27, "PBEsol": -3.2}, {"member": "bare GaN(10-10)", "note": "1s of O in Hhfac, bonded to H and C; counted from free Hhfac's O bonded to H and C; its sort is unchecked against measurements", "r²SCAN": -3.91, "HSE06": -3.96, "PBEsol": -3.82}], "agreement": {"margin": 0.1, "all methods": {"on_each_member's_sign": {"agree": 2, "disagree": 0}, "on_each_pair's_order": {"agree": 1, "disagree": 0}}, "HSE06 against r²SCAN": {"on_each_member's_sign": {"agree": 2, "disagree": 0}, "on_each_pair's_order": {"agree": 1, "disagree": 0}, "mean_difference": -0.03, "mean_absolute_difference_as_percent_of_the_mean_size": 0.8, "mean_absolute_difference_in_changes_between_members_as_percent_of_their_mean_size": 6.2}, "PBEsol against r²SCAN": {"on_each_member's_sign": {"agree": 2, "disagree": 0}, "on_each_pair's_order": {"agree": 1, "disagree": 0}, "mean_difference": 0.075, "mean_absolute_difference_as_percent_of_the_mean_size": 2.1, "mean_absolute_difference_in_changes_between_members_as_percent_of_their_mean_size": 4.6}}}, {"quantity": "shift from free Hhfac's C bonded to 3 F and C, in eV", "methods_and_checks": ["Plane-wave PAW DFT in VASP 6.6.1, as the difference of total energies with and without a core hole, corrected on a surface for the hole's periodic images. Each functional takes the same structure, which r²SCAN+rVV10 in our DFT code relaxed, mostly from a learned potential's proposal. Each element's binding energies are tied to one measured line, so the functionals' agreement on their size shows little, and it's their changes between members that test them. The runs have a frozen core, and on our test molecules r²SCAN's 2p shifts of Al, Si, P and S were on average 6 to 7% larger than all-electron PySCF's, by up to 0.6 eV, and some metals' were off by as large a share or more. A small shift whose initial- and final-state parts nearly cancel can be off by a larger one. A member with unlike atoms of an element gives the sort that its note names. Unless the quantity names an element, that atom can be of another element from one member to the next, as the one that binds comes first. Outside metals each face has its own zero, its vacuum level, so a change of binding energy between faces includes that of their potentials, and spectra wouldn't show it as it stands. Members can differ in their site and coverage, and their own records have the known errors."], "members": [{"member": "bare AlN(10-10)", "note": "Its energy was slow to settle, probably as electrons drifted into a level that the hole pulls down, so every functional's value may include some or all of that transfer. Its values, but for PBEsol's, are from a second start, which stops sooner, with less transfer of electrons, and where a transfer is real the first may be the better. Of its like atoms that share a line, only the one with the hole gives the shift. They differ in the gas, so a step to another member can include a change of atom.", "HSE06": -1.33, "PBEsol": -1.44}, {"member": "bare GaN(10-10)", "note": "Its energy was slow to settle, probably as electrons drifted into a level that the hole pulls down, so every functional's value may include some or all of that transfer. Of its like atoms that share a line, only the one with the hole gives the shift. They differ in the gas, so a step to another member can include a change of atom.", "r²SCAN": -1.84, "HSE06": -1.85, "PBEsol": -1.84}]}, {"quantity": "shift from free Hhfac's C bonded to H and 2 C, in eV", "methods_and_checks": ["Plane-wave PAW DFT in VASP 6.6.1, as the difference of total energies with and without a core hole, corrected on a surface for the hole's periodic images. Each functional takes the same structure, which r²SCAN+rVV10 in our DFT code relaxed, mostly from a learned potential's proposal. Each element's binding energies are tied to one measured line, so the functionals' agreement on their size shows little, and it's their changes between members that test them. The runs have a frozen core, and on our test molecules r²SCAN's 2p shifts of Al, Si, P and S were on average 6 to 7% larger than all-electron PySCF's, by up to 0.6 eV, and some metals' were off by as large a share or more. A small shift whose initial- and final-state parts nearly cancel can be off by a larger one. A member with unlike atoms of an element gives the sort that its note names. Unless the quantity names an element, that atom can be of another element from one member to the next, as the one that binds comes first. Outside metals each face has its own zero, its vacuum level, so a change of binding energy between faces includes that of their potentials, and spectra wouldn't show it as it stands. Members can differ in their site and coverage, and their own records have the known errors."], "members": [{"member": "bare AlN(10-10)", "note": "1s of C in Hhfac, bonded to H and 2 C; counted from free Hhfac's C bonded to H and 2 C; its sort is unchecked against measurements", "r²SCAN": -2.15, "HSE06": -2.15, "PBEsol": -2.11}, {"member": "bare GaN(10-10)", "note": "1s of C in Hhfac, bonded to H and 2 C, and to Ga of the surface; counted from free Hhfac's C bonded to H and 2 C; its sort is unchecked against measurements", "r²SCAN": -2.16, "HSE06": -2.16, "PBEsol": -2.08}], "agreement": {"margin": 0.1, "all methods": {"on_each_member's_sign": {"agree": 2, "disagree": 0}, "on_each_pair's_order": {"agree": 0, "disagree": 0, "too_close_to_tell": 1}}, "HSE06 against r²SCAN": {"on_each_member's_sign": {"agree": 2, "disagree": 0}, "on_each_pair's_order": {"agree": 0, "disagree": 0, "too_close_to_tell": 1}, "mean_difference": 0.0, "mean_absolute_difference_as_percent_of_the_mean_size": 0.0, "mean_absolute_difference_in_changes_between_members_as_percent_of_their_mean_size": null}, "PBEsol against r²SCAN": {"on_each_member's_sign": {"agree": 2, "disagree": 0}, "on_each_pair's_order": {"agree": 0, "disagree": 0, "too_close_to_tell": 1}, "mean_difference": 0.06, "mean_absolute_difference_as_percent_of_the_mean_size": 2.8, "mean_absolute_difference_in_changes_between_members_as_percent_of_their_mean_size": null}}}, {"quantity": "shift from the substrate's own line, of a surface atom that the species has changed, in eV", "methods_and_checks": ["Plane-wave PAW DFT in VASP 6.6.1, as the difference of total energies with and without a core hole, corrected on a surface for the hole's periodic images. Each functional takes the same structure, which r²SCAN+rVV10 in our DFT code relaxed, mostly from a learned potential's proposal. Each element's binding energies are tied to one measured line, so the functionals' agreement on their size shows little, and it's their changes between members that test them. The runs have a frozen core, and on our test molecules r²SCAN's 2p shifts of Al, Si, P and S were on average 6 to 7% larger than all-electron PySCF's, by up to 0.6 eV, and some metals' were off by as large a share or more. A small shift whose initial- and final-state parts nearly cancel can be off by a larger one. A member with unlike atoms of an element gives the sort that its note names. Unless the quantity names an element, that atom can be of another element from one member to the next, as the one that binds comes first. Outside metals each face has its own zero, its vacuum level, so a change of binding energy between faces includes that of their potentials, and spectra wouldn't show it as it stands. Members can differ in their site and coverage, and their own records have the known errors."], "members": [{"member": "bare AlN(10-10)", "note": "2p3/2 of surface Al bonded to 3 N, and to O of the species; its sort is unchecked against measurements", "r²SCAN": 1.07, "HSE06": 1.09, "PBEsol": 1.0}, {"member": "bare GaN(10-10)", "note": "2p3/2 of surface Ga bonded to 3 N, and to O of the species; its sort is unchecked against measurements", "r²SCAN": 0.45, "HSE06": 0.49, "PBEsol": 0.41}], "agreement": {"margin": 0.1, "all methods": {"on_each_member's_sign": {"agree": 2, "disagree": 0}, "on_each_pair's_order": {"agree": 1, "disagree": 0}}, "HSE06 against r²SCAN": {"on_each_member's_sign": {"agree": 2, "disagree": 0}, "on_each_pair's_order": {"agree": 1, "disagree": 0}, "mean_difference": 0.03, "mean_absolute_difference_as_percent_of_the_mean_size": 3.9, "mean_absolute_difference_in_changes_between_members_as_percent_of_their_mean_size": 3.2}, "PBEsol against r²SCAN": {"on_each_member's_sign": {"agree": 2, "disagree": 0}, "on_each_pair's_order": {"agree": 1, "disagree": 0}, "mean_difference": -0.055, "mean_absolute_difference_as_percent_of_the_mean_size": 7.2, "mean_absolute_difference_in_changes_between_members_as_percent_of_their_mean_size": 4.8}}}]}